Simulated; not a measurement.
{"formula": "Ge3N4", "space_group": "Fd-3m", "property": "the elastic constants, and the bulk, shear and Young's moduli", "method": {"name": "small strains, starting from the crystal as relaxed in MS2", "program": "VASP 6.6.1", "run_in": "MS2", "as_run": ["VASP strained the relaxed crystal, in MS2."], "in_general": "The cell is strained slightly along each independent direction, its atoms are relaxed, and the elastic constants are read from the stresses, in the ground state's own method and magnetic order. The moduli are Hill's means for a dense polycrystal at 0 K. They say how a perfect crystal gives at first, and nothing of when it yields or breaks. Our DFT code, VASP or ABINIT gives the forces and stresses, and our own scripts fit the constants to them. Outside our DFT code they also relax the atoms, and they correct VASP's stress for its cutoff."}, "notes": ["VASP strained the relaxed crystal, in MS2."], "values": {"bulk_modulus_in_GPa": 253, "shear_modulus_in_GPa": 176, "Young's_modulus_in_GPa": 430}, "structure": {"origin_choice": 2, "cell": {"a": 8.194}, "sites": [["Ge", "8a", 0.125, 0.125, 0.125], ["Ge", "16d", 0.5, 0.5, 0.5], ["N", "32e", 0.2584, 0.2584, 0.2584]], "relaxed_in": "MS2", "starting_structure": "a calculated one from the Materials Project"}, "notes_on_the_results": {"notes": ["Elastic constants in GPa (atoms relaxed under strains of about 1%): C₁₁ = 403, C₁₂ = 178, C₄₄ = 239.", "A polycrystal, by Hill's mean: bulk modulus 253 GPa, shear modulus 176 GPa, Young's modulus 430 GPa, Poisson's ratio 0.22."]}, "run_times": {"this_calculation": ["The learned potential PET-OMat, finite-difference Hessian to precondition DFT's relaxation, 2 runs (14 atoms): 12 to 13 s each on 4 vCPUs (AMD EPYC).", "VASP, MS2 relaxation in a fixed cell for the elastic constants, 2 runs (14 atoms, 5×5×5 k-mesh, 3 steps): 7.3 to 7.4 min each on 16 vCPUs (AMD EPYC).", "Together these used 3.9 vCPU-hours."]}}